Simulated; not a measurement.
{"formula": "Ni2Cu3Zn2", "space_group": "P-1", "property": "optical response and colour of a metal", "method": {"name": "r²SCAN", "program": "dft", "known_error": "In our tests on 21 metals, its reflectance near 633 nm missed the measured one by 4 percentage points in the median, but by 19 to 28 in copper, TiN and AuAl₂, and in an earlier test by 38 in VN."}, "notes": ["The spectrum is that of independent particles, without local fields or spin–orbit coupling. The free electrons' damping isn't calculated, but taken as 0.1 eV. The transitions between bands are smeared by 0.1 eV, and their lifetimes, which would smooth peaks and dips, are left out.", "A reflectance is a flat surface's at normal incidence, and the colour is that of its mirror reflection in daylight. They and ε are means over polarisations. The film is free-standing and has that mean ε, and the sunlight is AM1.5G. The sphere is far smaller than the wavelength, and a value for a range is a mean over photon energy.", "r²SCAN puts the filled d bands of Cu too high, so any transitions from them begin too low, in a true metal by some tenths of an eV.", "The lowest plasmon is taken as the first energy at which ε₁ rises through zero with an ε₂ under 2, or under 5 if that zero is sharp. The strongest peak of energy loss can lie far higher. Over 8 eV ε₁ often grazes zero, so the plasmon can be many eV wide, and another zero could have counted. Its energy hasn't been tested against measurement."], "structure": {"cell": {"a": 4.381, "b": 4.39, "c": 4.419, "alpha": 99.17, "beta": 99.9, "gamma": 99.61}, "sites": [["Ni", "2i", 0.4262, 0.7169, 0.8591], ["Cu", "1a", 0, 0, 0], ["Cu", "2i", 0.286, 0.1422, 0.5778], ["Zn", "2i", 0.1546, 0.571, 0.2875]], "relaxed_in": "r²SCAN", "starting_structure": "a calculated one from the Alexandria database"}, "values": {"unscreened_plasma_energy_of_free_electrons_eV": 6.52, "least_unscreened_plasma_energy_over_polarisations_eV": 6.34, "polarisation_of_plasmon_and_onset": "none, as they are those of the mean ε", "lowest_plasmon_eV": 11.04, "interband_onset_eV": null, "reflectance_percent": {"450 nm": 58, "550 nm": 60, "633 nm": 63, "650 nm": 63}, "permittivity_at_633_nm": {"ε1": -8.3, "ε2": 16}, "interband_ε2": {"0.5 eV": 50, "0.75 eV": 24, "1 eV": 20, "1.25 eV": 19, "1.5 eV": 18, "2 eV": 15, "3 eV": 9.7, "5 eV": 7.7}, "plasmonic_quality_−ε1/ε2_at_633_nm": 0.51, "colour_CIELAB": {"L*": 82, "a*": 1, "b*": 2, "C*": 2}, "sunlight_absorbed_by_an_opaque_piece_percent": 31, "daylight_through_a_10_nm_film_percent": 27, "width_of_hyperbolic_range_eV": 0.0, "absorption_of_a_small_sphere_in_water_um2_per_um3": {"400 to 700 nm": 20, "700 to 1350 nm": 4.9}, "mean_interband_ε2_from_800_to_2500_nm": 23}, "ground_state": {"method": "r²SCAN", "program": "dft", "energy_above_hull_meV_per_atom": 63, "magnetic_order": "none"}, "notes_on_the_results": {"notes": ["The free electrons' plasma energy is 6.52 eV (6.8 at 21° from a, 6.5 at 31° from c and 6.3 nearly perpendicular to the ac plane). With the transitions between bands, the lowest plasmon lies at 11.04 eV, where the mean ε₁ rises through zero and ε₂, with the free electrons' part, is 1.8.", "The mean ε₂ of the transitions between bands is already over 1 at 0.3 eV, the lowest energy that is looked at, so no onset is given. A clear window, in which it stays under 1 just above the plasmon, is looked for only where the plasmon lies under 5 eV.", "At 633 nm, depending on the polarisation, the reflectance runs from 56 to 66%, a contrast of 9 points by the unrounded values.", "The absorption of a small sphere of it in water has no strong, clear peak between 0.5 and 5 eV, but rises to 65 μm² per μm³ by 5 eV. The sphere's plasmon needs ε₁ near −3.5 and a small ε₂.", "From 4.46 eV to 4.66 eV, ε₁ is negative for one polarisation and positive for another. But to count as hyperbolic it has to be larger in size than ε₂ in both, and no such range is 0.05 eV wide. Within that stretch it comes nearest at 4.56 eV, where ε is −0.89 + 7.6i at 23° from a and 0.17 + 7.5i at 17° from c."]}, "run_times": {"this_property": ["r²SCAN single point with independent-particle optics (7 atoms, 840 k-points, 99 bands, k·p interpolation between the k-points): 85 s on 16 vCPUs (AMD EPYC)."]}}